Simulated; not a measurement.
{"formula": "LiMg4Os2H13", "space_group": "P6_3/mmc", "property": "point defect", "of": {"defect": "Os vacancy"}, "method": {"name": "HSE06 supercell at one k-point, with the atoms held where r²SCAN left them after a search in PBEsol, and corrected for its size", "program": "VASP 6.6.1, with our DFT code for the band gap and the permittivities, and pydefect 0.10.1 for the correction"}, "notes": ["Charges from +2 to −2 were calculated, in a supercell of 160 atoms whose images lie 9.4 Å apart. There, at one mean-value k-point, away from Γ, VASP relaxed 32 defect structures with PBEsol, and then, with r²SCAN, the best at each charge that the defect held. A relaxation stops, often at its first step in the second functional, once it is predicted to gain under 4 meV more in the first or 8 meV in the second, and that gain is counted. One that runs out of steps may have up to 50 meV left. The size correction (after Kumagai and Oba) uses a static permittivity of 8.5 to 18.9 by axis.", "At a charge of 0 or above, the vacancy's holes can bond the anions around it in many ways. So further starting structures brought those anions together, or moved one towards the empty site. The most promising new structures, if any, were also relaxed in r²SCAN, and count where it finds them clearly lower. A still lower one isn't ruled out.", "Only the nearest neighbours are listed, so longer bonds may be left out.", "In such a compound of Os, HSE06's gap may be too wide as well as too narrow, and the levels' depths err with it.", "The remaining notes are on the crystal's structure and ground state.", "The gap in r²SCAN is typically 20 to 30% too narrow, by our tests.", "With spin–orbit coupling a gap in r²SCAN is usually too narrow, so it needn't be nearer the real one than the gap without."], "caution": "Some of these results are doubtful; see the notes after them.", "structure": {"cell": {"a": 4.696, "c": 18.359}, "sites": [["Li", "2c", "1/3", "2/3", 0.25], ["Mg", "4e", 0, 0, 0.1493], ["Mg", "4f", "1/3", "2/3", 0.5525], ["Os", "4f", "1/3", "2/3", 0.1046], ["H", "2b", 0, 0, 0.25], ["H", "12k", 0.1648, 0.3296, 0.0514], ["H", "12k", 0.4992, 0.9984, 0.1604]], "relaxed_in": "r²SCAN", "starting_structure": "a calculated one from the Materials Project"}, "values": {"host_band_gap_eV": 4.59, "stable_charges": [2, 0, -2], "further_charges_may_be_stable": true, "transition_levels": [{"charges": "+2/0", "above_valence_band_eV": 2.49, "below_conduction_band_eV": 2.1}, {"charges": "0/-2", "above_valence_band_eV": 3.36, "below_conduction_band_eV": 1.23}]}, "ground_state": {"method": "r²SCAN", "program": "our DFT code", "energy_above_hull_meV_per_atom": 0, "magnetic_order": "none"}, "notes_on_the_results": {"notes": ["VASP then ran HSE06 on five of the defect's structures and on the perfect cell, with the atoms held. Those are the states that were stable in r²SCAN or might become so, and the hybrid hasn't tested any other charge. The valence-band top is the perfect cell's highest level, moved by r²SCAN's step from its k-point to the true top, and the gap of 4.6 eV is HSE06's by our DFT code. These values leave out spin–orbit coupling, which narrows the ground state's gap by 0.13 eV.", "As the Fermi level rises through the gap, the defect's charge goes from +2 to 0, then −2. (+2/0) lies 2.49 eV above the valence-band top and 2.10 eV below the conduction-band bottom. It takes more than one electron at once (negative U), and there the charge +1 lies 0.98 eV higher. (0/−2) lies 3.36 eV above the valence-band top and 1.23 eV below the conduction-band bottom. It takes more than one electron at once (negative U), and there the charge −1 lies 1.97 eV higher.", "Counting from the valence-band top, the study from r²SCAN's energies, in the same gap, has (+2/0) at 2.48 eV; (0/−2) at 3.36 eV.", "At a charge of −2, its 6 nearest H (at first 1.69 Å away) move about 0.05 Å outwards. At a charge of 0, one H atom nearby moves 1.6 Å, and then has 1 H at 0.78 Å, while 2 other H atoms move 1.2 Å. At a charge of +2, one H atom nearby moves 2.9 Å, into the empty site, and then has 1 H at 0.79 Å, while 2 other H atoms move 1.9 to 2.2 Å, and 4 atoms have between them formed 2 H–H bonds of 0.80 Å.", "At a charge of +2, HSE06 leaves a force of 0.7 eV/Å, net of any in the perfect cell, on an atom, so that state might gain up to some tenths of an eV by relaxing.", "The study in r²SCAN has these doubts, which the hybrid hasn't tested. With the Fermi level at the valence-band top, Mg on Os's site and a distant vacancy of Mg together cost 1.3 eV less, so there this vacancy may turn into such a pair."], "on_the_method": {"known_error": "This sort of defect wasn't checked systematically, but donors' levels deeper than 0.1 eV were 0.3 eV from measured ones on average, and anion vacancies' 0.5 eV."}}, "run_times": {"this_property": ["Our DFT code, HSE06 single point with band energies (40 atoms, 16 k-points, bands at 1 k-point): 35 s on 16 vCPUs (AMD EPYC).", "Our DFT code, r²SCAN single point with band energies (40 atoms, 72 k-points, bands at 4 k-points): 14 s on 4 vCPUs (AMD EPYC).", "Our DFT code, r²SCAN DFPT Γ-point phonons, permittivity and Born charges with their ground state (40 atoms, 50 k-points, further k-points of its own for the field's response): 68 s on 16 vCPUs (AMD EPYC).", "pydefect, finite-size charge corrections, 34 runs: 2 to 5 s each on 4 vCPUs (AMD EPYC), summing to 1.7 min.", "Its runs, timed or not, include those on the perfect crystal, and the semilocal search for the defect's structures."]}}